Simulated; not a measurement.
{"formula": "SrPtSnSi2", "space_group": "I4mm", "property": "electric field gradients and quadrupole couplings", "method": {"name": "r²SCAN", "program": "dft", "known_error": "These runs use's own PAW data, which differ from the ground state's."}, "notes": ["The gradients are for atoms at rest. Vzz is the tensor's principal value of largest size. A coupling is the size of eQVzz/h, for the isotope's tabulated quadrupole moment Q (Stone, IAEA, INDC(NDS)-0833, 2021).", "Spin–orbit coupling is left out, which can move the gradients at and beside Pt and Sn. In our tests it moved some heavy elements' by next to nothing, and Bi's in Bi₂Se₃ by over half.", "We haven't compared a gradient at Pt with measurement, so the known error doesn't cover it.", "The remaining notes are on the crystal's structure and ground state.", "r²SCAN puts grey tin, the reference for Sn, about 0.1 eV per atom too far below white tin, the metal (against the real difference in Mehl et al., arXiv:2010.07168). So a metal's formation energy can be about 0.1 eV too high for each Sn atom, as our fit to measured intermetallics also finds, with a wide scatter. That changes its energy above the hull only where elemental Sn is a competing phase."], "caution": "Some of these results are doubtful; see the notes after them.", "structure": {"cell": {"a": 4.513, "c": 10.403}, "sites": [["Sr", "2a", 0, 0, 0], ["Pt", "2a", 0, 0, 0.3423], ["Sn", "2a", 0, 0, 0.6008], ["Si", "4b", 0, 0.5, 0.2535]], "relaxed_in": "r²SCAN", "starting_structure": "a calculated one from the Open Quantum Materials Database"}, "values": {"sites": {"Sr": {"Vzz_1e21_V_per_m2": 0.95, "asymmetry": 0.0, "isotope": "87Sr", "quadrupole_coupling_size_MHz": 6.99, "highest_NQR_line_MHz": 1.17}, "Pt": {"Vzz_1e21_V_per_m2": 2.53, "asymmetry": 0.0, "Vzz_axis": "along c (towards a neighbouring Sn)"}, "Sn": {"Vzz_1e21_V_per_m2": -9.36, "asymmetry": 0.0}, "Si": {"Vzz_1e21_V_per_m2": 4.78, "asymmetry": 0.08}}}, "ground_state": {"method": "r²SCAN", "program": "dft", "energy_above_hull_meV_per_atom": 77, "magnetic_order": "none"}, "notes_on_the_results": {"notes": ["By Löwdin's projections in the DFT code, Pt's d orbitals hold 8.96 electrons, and dxy + dx²−y² − (dxz + dyz)/2 − dz² is −0.13, with z along the axis of Vzz. These counts move charge from anions to cations, so they compare only between sites with like neighbours, and to about 0.03 electron. A positive imbalance makes Vzz more positive, but uneven p orbitals, which aren't counted, often outweigh it.", "The gradient at Pt is what is left of large parts that cancel.", "At Sr, Sn and Si, a coarser mesh of k-points may change the gradient by up to a quarter, or by 0.04 × 10²¹ V/m² where it is small."]}, "run_times": {"this_property": ["r²SCAN single point with electric field gradients (5 atoms, 3,888 k-points): 50 s on 4 vCPUs (Intel Xeon).", "r²SCAN single point with electric field gradients on a coarser k-mesh as a check (5 atoms, 1,728 k-points): 21 s on 4 vCPUs (Intel Xeon).", "r²SCAN single point (5 atoms, 864 k-points): 11 s on 4 vCPUs (AMD EPYC).", "Together these used 5.5 vCPU-minutes."]}}